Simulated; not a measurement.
{"formula": "Bi2O3", "space_group": "Pbcn", "property": "dielectric response", "method": {"name": "r²SCAN perturbation theory, at 0 K", "program": "dft", "known_error": "In our tests of r²SCAN on salts of Pb or Bi, without spin–orbit coupling, the static permittivity was typically 17% from the measured one and up to 68% (12 crystals), and no electronic permittivity under 10 was compared with a measurement."}, "notes": ["The indices and the reflectance, at normal incidence, hold well below the gap and above the vibrations, and the polarisability is by Clausius and Mossotti's relation. A single permittivity is a mean over directions, and the single index and the reflectance follow from the mean electronic permittivity. The principal indices are listed lowest first, and the birefringence is their spread.", "Tensors have x along a and y in the plane of a and b, and a Born tensor is that of the atom at its site's listed position, with a row for each direction of the field. An element's sites are numbered in the structure's order.", "The listed frequencies are harmonic, at Γ and transverse, with each degenerate set given once. Stability away from Γ wasn't calculated.", "The remaining notes are on the crystal's structure and ground state.", "With spin–orbit coupling a gap in r²SCAN is usually too narrow, so it needn't be nearer the real one than the gap without."], "caution": "Some of these results are doubtful; see the notes after them.", "structure": {"cell": {"a": 12.097, "b": 5.287, "c": 5.511}, "sites": [["Bi", "8d", 0.1248, 0.2052, 0.0533], ["O", "4c", 0, 0.9538, 0.25], ["O", "8d", 0.2006, 0.1166, 0.4098]], "relaxed_in": "r²SCAN", "starting_structure": "a calculated one from the Alexandria database"}, "values": {"static_permittivity": 37.8, "electronic_permittivity": 5.45, "ionic_permittivity": 32.4, "refractive_index": 2.34, "principal_refractive_indices": [2.187, 2.392, 2.42], "birefringence": 0.233, "reflectance_below_the_gap": 0.16, "electronic_polarisability_Å3_per_formula_unit": 12.6, "static_permittivity_tensor": [[71.8, 0, 0], [0, 15.2, 0], [0, 0, 26.4]], "electronic_permittivity_tensor": [[5.86, 0, 0], [0, 4.78, 0], [0, 0, 5.72]], "born_charges_e": [{"site": "Bi", "mean": 4.0, "tensor": [[4.54, 1.26, 0.01], [1.02, 3.04, -0.11], [-0.23, -0.03, 4.41]]}, {"site": "O1", "mean": -2.9, "tensor": [[-3.73, 0, -0.18], [0, -1.86, 0], [-0.21, 0, -3.1]]}, {"site": "O2", "mean": -2.55, "tensor": [[-2.67, -0.66, -0.79], [-0.81, -2.11, 0.27], [-0.64, 0.89, -2.86]]}], "infrared_active_frequencies_cm-1": [46, 52, 84, 99, 114, 160, 162, 175, 182, 225, 245, 290, 309, 400, 485, 489, 489, 509, 525, 561], "permittivity_that_each_adds": [4.19, 2.38, 0.0, 13.0, 1.92, 0.0, 0.81, 0.05, 1.24, 2.88, 3.61, 0.64, 0.64, 0.44, 0.12, 0.06, 0.02, 0.01, 0.35, 0.04], "other_optical_frequencies_cm-1": [33, 49, 62, 67, 70, 71, 80, 92, 95, 107, 117, 135, 146, 153, 159, 164, 208, 215, 227, 234, 290, 297, 302, 344, 345, 404, 408, 420, 427, 463, 468, 493, 494, 544, 573, 577, 584], "highest_polar_longitudinal_frequency_cm-1": 595}, "measured": ["Measured on Bi2O3 (cubic): refractive index 2.42 (at 589 nm).", "Measured on Bi2O3 (monoclinic, P21/c): refractive index 2.45 (at 589 nm, only one index listed).", "Measured on Bi2O3 (P21/c): static permittivity 18.2 (298 K, at 2 MHz).", "Measured on Bi2O3 (P21/c): static permittivity 40."], "ground_state": {"method": "r²SCAN", "program": "dft", "energy_above_hull_meV_per_atom": 6, "magnetic_order": "none"}, "notes_on_the_results": {"notes": ["The k-mesh may be coarse for the vibrations. It wasn't refined further, since a small error in their forces would change the static permittivity by under 4%.", "Of the 32.4 that the ions add to the mean permittivity, 13.0 comes from the vibration at 99 cm⁻¹ (kinetic energy 77% Bi and 23% O), 4.19 from that at 46 cm⁻¹ (87% Bi and 13% O) and 3.61 from that at 245 cm⁻¹ (93% O). The polar vibrations' mean frequency, weighted by what each adds and taken over inverse squares, is 84 cm⁻¹.", "The lowest optical vibration's kinetic energy is 83% Bi and 17% O, and the highest one's 96% O.", "The structure's symmetry forbids piezoelectricity.", "The remaining notes are on the crystal's structure and ground state.", "The crystal lies 6 meV per atom above another structure of this formula, a measured one (COD 1526458) in space group P2_1/c.", "Without spin–orbit coupling, a wide gap in r²SCAN of an oxide of Bi is typically within about 10% of the measured edge of absorption."]}, "run_times": {"this_property": ["r²SCAN DFPT Γ-point phonons, permittivity and Born charges with their ground state (20 atoms, 48 k-points, further k-points of its own for the field's response): 57 s on 16 vCPUs (AMD EPYC)."]}}